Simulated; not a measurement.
{"formula": "EuRu2P2", "space_group": "I4/mmm", "property": "Mössbauer parameters", "of": {"nucleus": "151Eu"}, "method": {"name": "r²SCAN", "program": "dft", "known_error": "In our tests its isomer shifts missed 26 measured ones by 1.3 mm/s on average, of a range of 14."}, "notes": ["The parameters are for atoms at rest. Velocities are for the γ ray of 21.54 keV. The coupling is eQVzz, for the ground level's tabulated quadrupole moment Q of +903 mb (Stone, IAEA, INDC(NDS)-0833, 2021).", "The isomer shift is against EuF₃, from the density at the nucleus by a straight line that is fitted to the measured shifts of 26 sites. It spreads the shifts of Eu(II) about half as widely again as they are measured. For Eu(III) it has held only in oxides and a fluoride. Beside Cl and Br, r²SCAN left that ion partly divalent, and its shift 4 mm/s too low. We haven't compared this nucleus's calculated couplings with measured ones.", "Spin–orbit coupling is left out, which can move the gradients at and beside Eu. In our tests it moved some heavy elements' by next to nothing, and Bi's in Bi₂Se₃ by over half.", "The gradients are those of the magnetic state, whose order, uneven filling of the orbitals or slight distortion can give a site a gradient or an asymmetry that the structure's symmetry forbids.", "In a metal, Eu that is really trivalent or of intermediate valence can come out too nearly divalent, with a shift that is several mm/s too low.", "The remaining notes are on the crystal's structure and ground state.", "r²SCAN puts Eu's filled 4f levels too high, which narrows the gap of a compound of divalent Eu or closes it, and its volume can be 5% too small.", "r²SCAN can choose the wrong magnetic order in a metal."], "structure": {"cell": {"a": 4.024, "c": 10.776}, "sites": [["Eu", "2a", 0, 0, 0], ["Ru", "4d", 0, 0.5, 0.25], ["P", "4e", 0, 0, 0.3556]], "relaxed_in": "r²SCAN", "starting_structure": "a calculated one from the Materials Project"}, "values": {"sites": {"Eu": {"isomer_shift_mm_per_s": -9.9, "quadrupole_coupling_mm_per_s": -10.87, "Vzz_1e21_V_per_m2": -8.65, "asymmetry": 0, "Vzz_axis": "along c"}}}, "ground_state": {"method": "r²SCAN", "program": "dft", "energy_above_hull_meV_per_atom": 0, "magnetic_order": "ferromagnetic"}, "notes_on_the_results": {"notes": ["No hyperfine field is given, since in our tests at Eu and Gd its contact part was 3 to 8 times the whole measured field."]}, "run_times": {"this_property": ["r²SCAN single point with electric field gradients (5 atoms, 4,608 k-points, spin-polarised): 34 s on 16 vCPUs (AMD EPYC).", "r²SCAN single point with electric field gradients (5 atoms, 2,048 k-points, spin-polarised): 36 s on 4 vCPUs (AMD EPYC).", "Together these used 11 vCPU-minutes."]}}